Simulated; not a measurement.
{"formula": "AgInSeS", "space_group": "Cc", "property": "large polarons", "method": {"name": "r²SCAN+rVV10, by Fröhlich's model and Feynman's solution of it, from the band masses, the Born charges and the vibrations at Γ, with the response to a field in r²SCAN", "program": "dft", "known_error": "In our tests on six simple semiconductors and halides, the electrons' coupling lay within 20% of the value that follows from measurements in five (listed by Devreese, arXiv:cond-mat/0004497) and was half of it in CuCl (whose measured phonon we took from memory), and holes, edges of d or f bands and compounds of Pb, Bi or Po weren't tested."}, "notes": ["Spin–orbit coupling is left out. Where an edge is made of the levels of In or Se, other than s levels, it can change that carrier's mass severalfold, and the other values change with the mass.", "Masses are in electron masses, at the polar phonons' energy from each band edge, and α is the Fröhlich coupling. The model leaves out short-range forces, which can trap a carrier whatever its α.", "The remaining notes are on the crystal's structure and ground state.", "r²SCAN+rVV10 puts Cu's and Ag's filled d levels too high, so such a compound's gap is typically 0.6 to 1.1 eV too narrow, and can close."], "caution": "Some of these results are doubtful; see the notes after them.", "values": {"electron_frohlich_coupling": 0.289, "electron_polaron_binding_meV": 7.8, "electron_polaron_mass_m_e": 0.11, "hole_frohlich_coupling": 0.599, "hole_polaron_binding_meV": 16, "hole_polaron_mass_m_e": 0.47, "mean_longitudinal_polar_phonon_meV": 27}, "structure": {"cell": {"a": 8.453, "b": 8.484, "c": 7.11, "beta": 126.04}, "sites": [["Ag", "4a", 0, 0.1525, 0], ["In", "4a", 0.0106, 0.3754, 0.5038], ["Se", "4a", 0.132, 0.1186, 0.7454], ["S", "4a", 0.1327, 0.3886, 0.2607]], "relaxed_in": "r²SCAN+rVV10", "starting_structure": "a calculated one from the Open Quantum Materials Database"}, "ground_state": {"method": "r²SCAN+rVV10", "program": "dft", "energy_above_hull_meV_per_atom": 5, "magnetic_order": "none"}, "notes_on_the_results": {"notes": ["ε∞ is 7.42 and ε₀ is 10.5, and 1/ε∞ − 1/ε₀, as a mean over directions, is 0.0394. The longitudinal polar modes that screen most lie between 18 and 41 meV.", "Electrons, at Γ: the conductivity mass is 0.10, and α uses ⟨√m⟩² = 0.099. Summed over the polar modes, α is 0.29, and with a mean phonon of 27 meV the length √(ħ/2mω) is 37.8 Å. The polaron is bound by 7.8 meV, and its mass is 0.11.", "Holes, at Γ: the conductivity mass is 0.40, and α uses ⟨√m⟩² = 0.44. Summed over the polar modes, α is 0.60, and with a mean phonon of 27 meV the length √(ħ/2mω) is 17.8 Å. The polaron is bound by 16.4 meV, and its mass is 0.47. With the band's anisotropy, the coupling adds to the polaron's mass, to first order, as α = 0.86 would in a round band. By direction and band, the masses run from about 0.10 to 0.98 or more, so one mass stands for them only roughly.", "Each band within 0.12 eV of an edge is calculated out to 0.4 Å⁻¹ from it, and interpolated smoothly between the calculated directions. The conductivity mass is from the carriers' mean squared speed in those bands, by Boltzmann's weights. Their kT is set to two fifths of the phonons' energy, so that a parabolic band's current would be carried at that energy.", "For the coupling and the range of masses, a band is taken as a parabola in each direction, which understates α and the polaron's mass where it flattens further out. Where it doesn't reach the phonons' energy, the parabola is fitted where it comes nearest to that, and is rough. In the coupling, a split-off band counts by its Boltzmann factor at 300 K, or is left out if it's over 0.04 eV away and flat in some direction. A polaron's mass is the conductivity mass times the factor that Feynman's whole solution gives for the ellipsoid that best fits its band.", "With so narrow a calculated gap, ε∞ and a light band's mass can be far off, and the polarons' values with them."]}, "run_times": {"this_property": ["r²SCAN+rVV10 finite-difference Γ-point phonons with their ground state (8 atoms, 200 k-points): 4.5 min on 16 vCPUs (AMD EPYC).", "r²SCAN DFPT permittivity and Born charges with their ground state (8 atoms, 200 k-points, 2,880-point k-mesh for the field's response in a reduced basis): 29 min on 32 vCPUs (AMD EPYC).", "r²SCAN+rVV10 single point with band energies (8 atoms, 120 k-points, bands at 105 k-points): 22 s on 16 vCPUs (AMD EPYC).", "Together these used 17 vCPU-hours."]}}